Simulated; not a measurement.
{"formula": "Na2LaPuO6", "space_group": "P2_1/c", "property": "relaxed structure and formation energy", "method": {"name": "r²SCAN+U (U = 1 eV on Pu)", "program": "dft", "known_error": "On 18 oxides and halides of Np and Pu in our tests, each left out of the fit of its elements' energies, it missed measured formation enthalpies by 0.04 eV per atom on average, but, partly against estimated enthalpies, it put some halides 0.05 to 0.27 too low."}, "notes": ["A learned potential took the relaxation's first steps, and DFT finished it. No distortion of lower symmetry was looked for, except any that an order of spins or orbitals brings, so the crystal may be unstable against one.", "The values with spin–orbit coupling rest on a further run, with no atom moved and the spins started along c. All the others leave it out.", "The hull is built from a list of measured and predicted phases of these elements, in the same method. Most of those were relaxed by a learned potential and then loosely by DFT, which in a few left the potential's cell as it was.", "The energies of the metals with a U, and of O₂, F₂ and Cl₂, each have a shift that is fitted to measured formation enthalpies.", "The density takes Pu's mass number as 244.", "A label such as O1 counts that element's sites, in the structure's order.", "The formation energy is relative to bcc Na, double hcp La, Pu's fitted energy and O₂'s fitted energy.", "Our list of phases has no other structure of this formula, so none was compared.", "The moments on plutonium are the spins alone, without the orbital moment, which opposes the spin and is usually as large or larger. The real moments on plutonium, and their order, may be quite different, or they may vanish.", "Plutonium has no stable isotope, so this crystal is radioactive.", "Its gap is called direct or indirect in the zone of the magnetic cell, which is twice as large as the crystal's primitive cell and folds its bands.", "The formation energy isn't corrected for spin–orbit coupling.", "In our tests on NpO₂ and PuO₂, the gap in r²SCAN+U was 0.9 to 1.4 eV too narrow (against the measured gaps in McCleskey et al., J. Appl. Phys. 113, 013515, 2013).", "With spin–orbit coupling a gap in r²SCAN+U is usually too narrow, so it needn't be nearer the real one than the gap without.", "r²SCAN+U can choose the wrong magnetic order, or give one to a crystal that really has none."], "caution": "Some of these results are doubtful; see the notes after them.", "values": {"formation_energy_eV_per_atom": -2.625, "energy_above_hull_meV_per_atom": 54, "band_gap_eV": 2.25, "gap_is_direct": true, "least_direct_gap_eV": 2.25, "density_g_per_cm3": 6.05, "volume_Å3_per_atom": 14.42, "magnetic_order": "antiferromagnetic", "kind_of_order_is_decided_in_this_method": true, "net_moment_μB_per_formula_unit": 0.0, "band_gap_with_spin_orbit_eV": 1.78, "dimensions_of_bonding": 3, "is_polar": false, "nearest_neighbours_Å": {"Pu–O": 1.99, "La–O": 2.36, "Na–O": 2.37}, "neighbours": {"Na": "8 O at 2.37 to 3.12 Å [1 more O at 3.54 Å]", "La": "6 O (2 at 2.36, 2 at 2.41 and 2 at 2.43 Å) [LaO₆ octahedron, angles 84 to 96°]", "Pu": "6 O (2 at 1.99 and 4 at 2.01 Å) [PuO₆ octahedron]", "O1": "1 Pu at 2.01 Å, 2 Na at 2.37 and 2.48 Å and 1 La at 2.41 Å", "O2": "1 Pu at 1.99 Å, 1 La at 2.36 Å and 3 Na (1 at 2.37, 1 at 2.81 and 1 at 2.96 Å)", "O3": "1 Pu at 2.01 Å, 3 Na (1 at 2.40, 1 at 2.77 and 1 at 3.12 Å) and 1 La at 2.43 Å"}, "shortest_distances_of_other_pairs_Å": {"Na–La": 3.4, "Na–Pu": 3.49}, "lowest_mixture_of_other_formulas": [{"formula": "Na2PuO4", "space_group": "Pbam", "share_of_atoms": 0.7, "formation_energy_eV_per_atom": -2.438, "structure_is_by_analogy": true}, {"formula": "La2O2(O2)", "space_group": "C2/m", "share_of_atoms": 0.3, "formation_energy_eV_per_atom": -3.24, "structure_is_by_analogy": true}], "energy_above_that_mixture_meV_per_atom": 54}, "structure": {"cell": {"a": 5.765, "b": 5.999, "c": 10.139, "beta": 124.67}, "sites": [["Na", "4e", 0.2467, 0.0429, 0.7406], ["La", "2a", 0, 0, 0], ["Pu", "2d", 0.5, 0, 0.5], ["O", "4e", 0.1644, 0.0615, 0.2751], ["O", "4e", 0.2581, 0.6689, 0.0473], ["O", "4e", 0.4103, 0.2209, 0.0718]], "relaxed_in": "r²SCAN+U (U = 1 eV on Pu)", "before_relaxation": {"source": "a calculated one from the Alexandria database", "space_group": "P2_1/c", "cell": {"a": 5.845, "b": 6.046, "c": 10.256, "beta": 124.7}, "sites": [["Na", "4e", 0.2486, 0.0388, 0.7431], ["La", "2a", 0, 0, 0], ["Pu", "2d", 0.5, 0, 0.5], ["O", "4e", 0.1686, 0.0525, 0.2737], ["O", "4e", 0.2608, 0.6727, 0.0472], ["O", "4e", 0.3999, 0.2206, 0.0653]]}}, "notes_on_the_results": {"notes": ["Through its 8 O, Na shares faces with 1 La and 1 Pu, edges with 4 Na, 2 La and 2 Pu, and corners with 6 Na, 1 La and 1 Pu. Through its 6 O, La shares faces with 2 Na, edges with 4 Na, and corners with 2 Na and 6 Pu. Through its 6 O, Pu shares faces with 2 Na, edges with 4 Na, and corners with 2 Na and 6 La.", "Occupations of the f shells' natural orbitals, out of 1 for each spin, with U = 1 eV on Pu: Pu, majority 0.99, 0.52, 0.51 × 2, 0.23, 0.22 × 2 and minority 0.36, 0.35 × 2, 0.20, 0.19 × 2, 0.00. These 5f orbitals are found without spin–orbit coupling, which would mix them, so the real states are combinations of them.", "The electrons with a U may settle in several states, and this is the lowest that a search found in this cell.", "Its band edges weren't searched for again with spin–orbit coupling, so its gap with that may be too wide."]}, "run_times": {"relaxation_and_ground_state": ["The learned potential PET-OMat, first guess at the structure, which DFT may not use (20 atoms): 8 s on 4 vCPUs (AMD EPYC).", "r²SCAN+U single point, 8 runs (20 atoms): from 14 s (24 k-points, light settings) to 1.9 min (36 k-points, spin-polarised) on 4 vCPUs (Intel Xeon), summing to 6.7 min.", "r²SCAN+U single point, 12 runs (spin-polarised): from 9 s (40 atoms, 12 k-points, light settings) to 2.4 min (40 atoms, 80 k-points) on 16 vCPUs, summing to 7.2 min.", "r²SCAN+U search for the lowest filling of the orbitals, 2 runs (spin-polarised, light settings): 52 s (40 atoms, 9 k-points) and 3.9 min (20 atoms, 8 k-points) on 4 vCPUs (Intel Xeon).", "r²SCAN+U relaxation (20 atoms, 36 k-points, spin-polarised, 8 steps): 1.9 min on 16 vCPUs (Intel Xeon).", "r²SCAN+U single point with band energies, 3 runs (40 atoms, spin-polarised): from 44 s (12 k-points, bands at 12 k-points) to 3.6 min (80 k-points, bands at 57 k-points) on 16 vCPUs (Intel Xeon), summing to 6.8 min.", "r²SCAN+U+SOC single point with band energies (40 atoms, 12 k-points, bands at 12 k-points): 4.8 min on 16 vCPUs (AMD EPYC).", "Together these used 6.3 vCPU-hours."]}}